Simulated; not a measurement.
{"reaction": "ZrI(OMe)3 → Zr(OMe)3 + I", "what": "Loss of I from iodotrimethoxozirconium as a radical, in the gas", "ligands": {"OMe": "methoxo"}, "about": "Each species is calculated as one uncharged molecule in vacuum, in its lowest form found, whatever its form in a real solid, liquid or vapour. Molecules are chosen to fill series, and some have never been made.", "series": ["Loss of I from MI(OMe)3 as a radical, in the gas", "Loss of X from Zr(OMe)3X as a radical, in the gas", "Loss of I from ZrIZ3 as a radical, in the gas"], "method": {"program": "The DFT code, in Gaussian basis sets, with all electrons and scalar relativity (X2C).", "structures": "Shapes, conformers and spins were searched with the learned potential OrbMol-v2. The lowest few of each spin were then relaxed in PBE0-D3(BJ), which also gave the harmonic vibrations. That used x2c-TZVPPall on C and H, and the energies' basis on other atoms.", "energies": "Single points on those structures, each with a search for lower electronic states, in x2c-TZVPPall (quadruple zeta from K on) with added diffuse functions, and with no counterpoise correction. Open shells are unrestricted, and so is a singlet where that lowers it. Each species has the spin that is lowest in ωB97M-V, which is the main method. ωB97M(2) is a double hybrid. Its second-order term can fail badly for a partly filled d shell, above all in the first row.", "CCSD(T)": "On restricted Hartree–Fock orbitals, in x2c-TZVPPall, plus MP2's change on going to x2c-QZVPPall with added diffuse functions. Hf to Hg instead have cc-pwCVTZ-PP and cc-pwCVQZ-PP, with core potentials. The valence is correlated, with any shells just under it, and the rest is frozen. It isn't extrapolated to a complete basis.", "thermal_terms": "An ideal gas at 1 bar, of rigid rotors with PBE0-D3(BJ)'s unscaled harmonic vibrations. The entropy of modes under about 100 cm⁻¹ is damped by Grimme's formula. Only one conformer counts, so entropies and free energies of floppy molecules are rough. All the methods share these terms, and the spin–orbit shift.", "charges_and_bond_orders": "Intrinsic charges and spin populations come from the DFT code's own form of intrinsic atomic orbitals, and bond orders are Wiberg–Mayer indices in similar orbitals.", "spin_orbit_coupling": "Its shift is that of self-consistent two-component PBE0, in a triple-zeta basis with spin–orbit core potentials on heavy atoms. A light degenerate radical has its first-order lowering instead, and a free F, Cl or Br atom has its hydride's shift plus that lowering (an atom's from the DFT code's built-in PBE atom)."}, "check_against_measurements": "This reaction counts as unchecked, as the check had too few cases like it. On 30 measured transition metals' bond enthalpies (nearly all to F, Cl or methyl, and none of them to Zr or Hf), ωB97M-V is off by a mean of 18 kJ/mol (4.8%), and passes the marks that were set beforehand.", "check_of_the_search": "Of 139 random reactions that were searched again, with 2.5 times the effort and other random starts, 0 of 263 species and 2 of 32 saddles came out over 4 kJ/mol lower. The largest fall in a barrier was 41 kJ/mol (13%). The reaction enthalpies moved by a mean of 0.1 kJ/mol (0.04%). That leaves out 1 whose repeat hadn't ended.", "products_less_reactants": {"enthalpy_at_298_K_kJ_per_mol": {"ωB97M-V": 349.4, "PBE0-D3(BJ)": 355.6, "r²SCAN-D4": 355.0, "ωB97M(2)": 361.4, "CCSD(T)": 359.6}, "agreement": "The 5 values agree on its sign. They span 12 kJ/mol, or 3% of ωB97M-V's.", "its_parts_kJ_per_mol": {"ωB97M-V electronic energy": 383.9, "spin–orbit shift": -32.0, "PBE0-D3(BJ) zero-point energy": -3.8, "heating to 298 K": 1.2}, "PBE0-D3(BJ)_entropy_at_298_K_J_per_mol_K": 144, "ωB97M-V_Gibbs_energy_at_1_bar_kJ_per_mol": {"298 K": 307, "500 K": 276, "700 K": 244}, "D3(BJ)_dispersion's_part_of_PBE0's_value_kJ_per_mol": 9.5}, "the_broken_bond_in_PBE0-D3(BJ)": {"ligand": "I", "distances_Å": {"Zr–I": 2.777}, "bond_order": 0.88, "relaxed_force_constant_N_per_m": 134, "ligand's_intrinsic_charge_e": -0.44, "ligand's_Bader_charge_e": -0.65, "electronic_energy_to_part_the_unrelaxed_fragments_kJ_per_mol": 415, "their_relaxation_afterwards_kJ_per_mol": {"the rest": -25, "the ligand": 0}}, "ceilings_on_the_rate": {"method": "A rough ceiling, as no path was searched: the equilibrium constant, times the rate at which the two products would rejoin if every collision of hard spheres 5 Å across did so, and at most kT/h. A barrier to rejoining, a change of spin or the need to line up makes the real rate lower, perhaps by powers of ten. It's the forward rate alone, in the high-pressure limit, so a small molecule at a reactor's pressure can be far slower, and a surface far faster. The rates aren't checked against measurements, and an error of 10 kJ/mol changes one 8-fold at 300 °C. The methods share their entropies, whose error can be tenfold too, and isn't in the spread.", "200 °C": {"log10_of_the_rate_per_s": {"ωB97M-V": -21.2, "PBE0-D3(BJ)": -21.9, "r²SCAN-D4": -21.9, "ωB97M(2)": -22.6, "CCSD(T)": -22.4}, "spread_across_methods_in_powers_of_ten": 1.3, "in_ωB97M-V": {"set_by": "the products' parting", "ΔH_kJ_per_mol": 349, "log10_of_the_prefactor_of_exp(−ΔH/RT)_per_s": 17.3}}, "300 °C": {"log10_of_the_rate_per_s": {"ωB97M-V": -14.5, "PBE0-D3(BJ)": -15.0, "r²SCAN-D4": -15.0, "ωB97M(2)": -15.6, "CCSD(T)": -15.4}, "spread_across_methods_in_powers_of_ten": 1.1, "in_ωB97M-V": {"set_by": "the products' parting", "ΔH_kJ_per_mol": 349, "log10_of_the_prefactor_of_exp(−ΔH/RT)_per_s": 17.3}}, "400 °C": {"log10_of_the_rate_per_s": {"ωB97M-V": -9.7, "PBE0-D3(BJ)": -10.2, "r²SCAN-D4": -10.2, "ωB97M(2)": -10.7, "CCSD(T)": -10.5}, "spread_across_methods_in_powers_of_ten": 0.9, "in_ωB97M-V": {"set_by": "the products' parting", "ΔH_kJ_per_mol": 348, "log10_of_the_prefactor_of_exp(−ΔH/RT)_per_s": 17.3}}}, "species": [{"species": "ZrI(OMe)3", "name": "iodotrimethoxozirconium", "formula": "C3H9IO3Zr", "spin": "singlet", "starts_relaxed": {"by the learned potential": 32, "by DFT, until clearly higher": 1}, "in_PBE0-D3(BJ)": {"bonds_to_the_centre": [{"ligand": "I", "count": 1, "distances_Å": {"Zr–I": 2.777}, "bond_order": 0.88, "relaxed_force_constant_N_per_m": 134, "ligand's_intrinsic_charge_e": -0.44}, {"ligand": "OMe", "count": 3, "distances_Å": {"Zr–O": 1.902}, "bond_order": 1.03, "relaxed_force_constant_N_per_m": 407, "ligand's_intrinsic_charge_e": -0.34}], "angles_degrees": {"I–Zr–O": [109], "O–Zr–O": [110]}, "centre's_charge_e": {"intrinsic": 1.46, "Bader": 2.52}, "dipole_moment_D": 4.23, "highest_filled_level_eV": -7.09, "orbital_gap_eV": 6.59, "zero_point_energy_kJ_per_mol": 328.4, "entropy_at_298_K_J_per_mol_K": 507, "strongest_harmonic_infrared_bands_[cm⁻¹,km/mol]": [[536, 211], [1207, 1317], [1252, 251], [3018, 311], [3090, 165]], "atoms_Å": "Zr 0.000 0.000 0.000; I -2.354 1.471 -0.095; C 2.539 1.819 -1.032; O 1.437 1.090 -0.601; H 3.005 1.337 -1.896; H 3.283 1.900 -0.234; H 2.232 2.828 -1.322; C -0.231 -2.657 -1.926; O -0.174 -1.522 -1.126; H -0.103 -3.560 -1.323; H -1.199 -2.713 -2.432; H 0.555 -2.632 -2.686; C 0.612 -0.993 3.076; O 0.313 -0.552 1.792; H 0.798 -2.071 3.079; H -0.225 -0.785 3.748; H 1.500 -0.485 3.461"}}, {"species": "Zr(OMe)3", "name": "trimethoxozirconium", "formula": "C3H9O3Zr", "spin": "doublet", "⟨S²⟩_in_ωB97M-V": 0.751, "starts_relaxed": {"by the learned potential": 32, "by DFT, until clearly higher": 1}, "in_PBE0-D3(BJ)": {"bonds_to_the_centre": [{"ligand": "OMe", "count": 3, "distances_Å": {"Zr–O": 1.922}, "bond_order": 0.99, "relaxed_force_constant_N_per_m": 376, "ligand's_intrinsic_charge_e": -0.39}], "angles_degrees": {"O–Zr–O": [120]}, "centre's_charge_e": {"intrinsic": 1.18, "Bader": 2.04}, "centre's_intrinsic_spin_population": 1.05, "dipole_moment_D": 0.02, "highest_filled_level_eV": -4.37, "orbital_gap_eV": 3.2, "zero_point_energy_kJ_per_mol": 324.6, "entropy_at_298_K_J_per_mol_K": 470, "strongest_harmonic_infrared_bands_[cm⁻¹,km/mol]": [[526, 232], [1181, 38], [1207, 1422], [3007, 354], [3076, 207]], "atoms_Å": "Zr 0.000 0.000 0.000; C -3.122 -0.926 0.592; O -1.811 -0.550 0.332; H -3.511 -0.404 1.472; H -3.182 -2.003 0.779; H -3.768 -0.691 -0.260; C 1.461 -0.836 -2.849; O 0.862 -0.477 -1.650; H 1.580 0.039 -3.496; H 0.855 -1.576 -3.383; H 2.452 -1.267 -2.674; C 1.647 1.797 2.238; O 0.945 1.039 1.312; H 1.871 1.204 3.130; H 1.061 2.669 2.547; H 2.593 2.152 1.817"}}, {"species": "I", "name": "iodine atom", "formula": "I", "smiles": "[I]", "spin": "doublet", "⟨S²⟩_in_ωB97M-V": 0.753}], "run_times": ["search over shapes, conformers and spins, with the learned potential OrbMol-v2, 2 runs (16 to 17 atoms): 65 to 87 s each on 4 vCPUs (AMD EPYC).", "PBE0-D3(BJ) relaxations and vibrations, in the DFT code, 2 runs (16 to 17 atoms): 295 to 393 s each on 8 vCPUs (AMD EPYC).", "single points in four functionals, with PBE0's charges and bond orders, in the DFT code, 2 runs (16 to 17 atoms): 180 to 196 s each on 8 vCPUs (AMD EPYC).", "PBE0-D3(BJ) relaxations and vibrations, in the DFT code (1 atoms): 6 s on 4 vCPUs (AMD EPYC).", "single points in four functionals, with PBE0's charges and bond orders, in the DFT code (1 atoms): 7 s on 4 vCPUs (AMD EPYC).", "PBE0 single points without and with spin–orbit coupling, in the DFT code (17 atoms): 16 s on 8 vCPUs (AMD EPYC).", "CCSD(T) in a triple-zeta basis, and MP2 in a quadruple-zeta one, in the DFT code, 2 runs (16 to 17 atoms): 345 to 980 s each on 32 vCPUs (AMD EPYC).", "PBE0 single points without and with spin–orbit coupling, in the DFT code, 2 runs (1 to 16 atoms): 4 to 193 s each on 4 vCPUs (AMD EPYC).", "CCSD(T) in a triple-zeta basis, and MP2 in a quadruple-zeta one, in the DFT code, in which at least one calculation stopped for want of memory (16 atoms): 143 s on 16 vCPUs (AMD EPYC).", "CCSD(T) in a triple-zeta basis, and MP2 in a quadruple-zeta one, in the DFT code (1 atoms): 5 s on 4 vCPUs (AMD EPYC).", "PBE0-D3(BJ) single points of the two unrelaxed fragments, in the DFT code (16 atoms): 12 s on 8 vCPUs (AMD EPYC)."]}